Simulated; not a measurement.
{"formula": "Cu2ICl", "space_group": "I-42d", "property": "electric field gradients and quadrupole couplings", "method": {"name": "r²SCAN", "program": "dft", "known_error": "In our tests on 74 crystals, 83 quadrupole couplings of various elements lay typically 10% from the measured ones, and within 25% four times in five, though small ones can be far off."}, "notes": ["The gradients are for atoms at rest. Vzz is the tensor's principal value of largest size. A coupling is the size of eQVzz/h, for the isotope's tabulated quadrupole moment Q (Stone, IAEA, INDC(NDS)-0833, 2021).", "Spin–orbit coupling is left out, which can move the gradients at and beside I. In our tests it moved some heavy elements' by next to nothing, and Bi's in Bi₂Se₃ by over half.", "The remaining notes are on the crystal's structure and ground state.", "r²SCAN binds monovalent Cu in halides too weakly against divalent Cu and the metal, by 0.3 to 0.5 eV for each Cu atom in our tests against measurement. So it makes the real CuCl, CuBr and CuI unstable, and halides with less Cu too stable.", "r²SCAN puts Cu's and Ag's filled d levels too high, so such a compound's gap is typically 1 to 2 eV too narrow, and can close."], "structure": {"cell": {"a": 5.645, "c": 11.58}, "sites": [["Cu", "8d", 0.2868, 0.25, 0.125], ["I", "4a", 0, 0, 0], ["Cl", "4b", 0, 0, 0.5]], "relaxed_in": "r²SCAN", "starting_structure": "a calculated one from the Alexandria database"}, "values": {"sites": {"Cu": {"Vzz_1e21_V_per_m2": -0.84, "asymmetry": 0.17, "Vzz_axis": "at 31° to its shortest bond (to Cl)", "isotope": "63Cu", "quadrupole_coupling_size_MHz": 4.45, "highest_NQR_line_MHz": 2.24}, "I": {"Vzz_1e21_V_per_m2": -4.16, "asymmetry": 0.0, "isotope": "127I", "quadrupole_coupling_size_MHz": 69.2, "highest_NQR_line_MHz": 20.8}, "Cl": {"Vzz_1e21_V_per_m2": 2.38, "asymmetry": 0.0, "isotope": "35Cl", "quadrupole_coupling_size_MHz": 4.7, "highest_NQR_line_MHz": 2.35}}}, "ground_state": {"method": "r²SCAN", "program": "dft", "energy_above_hull_meV_per_atom": 55, "magnetic_order": "none"}, "notes_on_the_results": {"notes": ["By Löwdin's projections, Cu's d orbitals hold 9.91 electrons, and dxy + dx²−y² − (dxz + dyz)/2 − dz² is 0.00, with z along the axis of Vzz. These counts move charge from anions to cations, so they compare only between sites with like neighbours, and to about 0.03 electron. A positive imbalance makes Vzz more positive, but uneven p orbitals, which aren't counted, often outweigh it."]}, "run_times": {"this_property": ["r²SCAN single point with electric field gradients (8 atoms, 200 k-points): 18 s on 4 vCPUs (Intel Xeon).", "r²SCAN single point (8 atoms, 200 k-points): 25 s on 4 vCPUs (Intel Xeon).", "Together these used 2.9 vCPU-minutes."]}}